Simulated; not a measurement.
{"material": "amorphous Si₆₆Zr₂₃Zn₁₁ oxide", "family": "silicate glasses and oxynitrides", "design": {"base": "Si", "second": "Zr", "second_percent": 23, "third": "Zn", "third_percent": 11, "fourth": null, "fourth_percent": 0, "nitrogen": 0}, "nominal_atomic_percent": {"O": 65.4, "Si": 22.84, "Zn": 3.81, "Zr": 7.96}, "method": "One cell of this glass, which learned potentials quenched from the melt and DFT then relaxed. One cell's values scatter about the glass's. Springs kept the hot anions from pairing. So fast a quench leaves more disorder than a real glass has, and the composition may really crystallise or unmix. VASP then calculated the cells in r²SCAN+rVV10 at one k-point, without spin. A cell counts as relaxed if no force is over 0.15 eV/Å. A learned potential proposes how the ions follow a strain or a field, and directions in which it slides are pinned. That can leave one cell's modulus a fifth too high. The moduli are Voigt's averages, an upper bound. Neighbours are counted within 1.32 times the cation's usual distance to its three nearest anions, and their means are over the cations. The mean bond length averages each kind of bond's median. The formation energy is from the elements' crystals and molecules, whose runs had their own cutoff and k-meshes, with no correction. The electrons' responses are plain r²SCAN's. The spectrum is of independent electrons on a finer mesh, with the empty bands raised by HSE06's shift. Tauc's line is fitted where α is 30,000 to 200,000 per cm, and no gap is given where it ends well below the cells' lowest transitions. The index is at 633 nm, from ε∞ in a finite field, with that spectrum's dispersion.", "check_against_measurements": {"summary": "Against measurements on dense films and bulk glasses of oxides and oxynitrides, this method's mean error, and its root-mean-square error in a change, were: density 1% low and 5% (45 cases); Young's modulus 18% low and 21% (29 cases); index 1% high and 3% (34 cases); dielectric constant κ 3% low and 37% (76 cases); Tauc gap 13% low and 23% (31 cases, and 1 with no value). Over amorphous materials of all sorts, they were 1% high and 2% for 50 bond lengths, and 1% high and 13% for 53 coordination numbers. No formation energy or thermal conductivity was compared.", "properties": {"density": {"bar": "met", "least_change_taken_as_resolved": "12%"}, "Young's modulus": {"bar": "missed, with an error in a change of 21% (23% among films), against a bar of 11% and 64% for predicting no change", "least_change_taken_as_resolved": "26%"}, "refractive index": {"bar": "missed, with an error in a change of 4.1% among films, against a bar of 3.5% and 19% for predicting no change", "least_change_taken_as_resolved": "7%"}, "dielectric constant κ": {"bar": "missed, with an error in a change of 37% (45% among films), against a bar of 15% and 90% for predicting no change", "least_change_taken_as_resolved": "57%"}, "Tauc gap": {"bar": "missed, with an error in a change of 23%, against a bar of 9% and 39% for predicting no change", "least_change_taken_as_resolved": "26%"}, "mean bond length": {"bar": "missed, with an error in a change of 2.7% among films, against a bar of 2% and 22% for predicting no change", "least_change_taken_as_resolved": "4%"}, "mean coordination number": {"bar": "missed, with an error in a change of 13% (15% among films), against a bar of 10% and 69% for predicting no change", "least_change_taken_as_resolved": "17%"}}}, "atoms_in_the_cell": {"O": 66, "Si": 23, "Zn": 4, "Zr": 8}, "density_g_per_cm3": 3.213, "youngs_modulus_gpa": 80.739, "mean_coordination": 4.514, "mean_bond_length_angstrom": 1.821, "formation_energy_ev_per_atom": -2.995, "bulk_modulus_gpa": 59.741, "shear_modulus_gpa": 31.668, "failures": [], "structure_from_the_learned_potential": {"cubic_cell_side_angstrom": 11.157, "positions_angstrom": {"O": [[6.423, 8.136, 1.866], [4.839, 1.035, 1.791], [2.66, 4.923, 2.883], [9.096, 6.581, 5.947], [0.441, 1.003, 10.119], [7.636, 9.576, 0.122], [3.189, 0.734, 10.783], [10.92, 3.097, 5.169], [10.406, 9.659, 10.022], [7.801, 4.633, 1.426], [9.64, 0.152, 0.705], [1.598, 3.957, 0.074], [2.251, 8.913, 3.575], [2.525, 9.09, 0.906], [0.244, 8.323, 1.824], [10.09, 3.597, 10.85], [4.862, 2.987, 5.067], [0.029, 7.811, 8.525], [3.626, 9.663, 5.892], [0.129, 0.486, 4.792], [3.399, 4.413, 9.448], [4.36, 5.495, 4.743], [9.064, 9.499, 2.429], [4.074, 3.114, 0.418], [7.323, 4.577, 4.187], [4.261, 7.126, 2.758], [5.693, 1.185, 10.464], [7.975, 5.306, 9.16], [2.334, 3.794, 5.398], [4.799, 9.496, 3.569], [4.225, 4.502, 7.093], [10.013, 7.525, 3.806], [8.686, 7.888, 8.926], [3.592, 5.735, 0.511], [6.51, 1.464, 6.98], [1.195, 2.843, 8.274], [11.023, 4.435, 2.048], [1.546, 5.931, 7.45], [6.934, 7.107, 10.497], [7.32, 0.216, 1.948], [2.435, 8.337, 7.731], [10.799, 5.909, 11.072], [7.096, 10.599, 8.424], [9.278, 0.799, 9.395], [0.361, 7.888, 6.006], [6.806, 2.603, 2.815], [10.252, 4.232, 7.83], [4.976, 8.748, 10.972], [4.126, 10.202, 8.523], [5.921, 3.731, 8.937], [6.615, 6.884, 7.55], [1.322, 2.157, 3.088], [9.727, 9.879, 7.454], [6.114, 0.744, 4.245], [8.306, 2.683, 8.449], [10.472, 1.303, 7.1], [6.407, 7.464, 4.405], [8.714, 1.469, 5.391], [2.77, 0.201, 4.158], [7.189, 4.267, 6.679], [9.009, 7.176, 1.342], [0.966, 10.796, 2.352], [0.218, 5.529, 4.959], [5.368, 4.787, 2.415], [3.985, 2.073, 8.296], [1.886, 10.933, 7.556]], "Si": [[5.535, 8.088, 3.217], [9.967, 8.832, 8.699], [1.496, 9.273, 2.15], [8.415, 10.436, 1.289], [1.317, 0.658, 3.566], [4.368, 3.652, 8.443], [6.193, 1.063, 2.683], [4.443, 1.557, 0.289], [7.374, 3.971, 8.261], [1.125, 7.451, 7.414], [3.029, 9.789, 7.394], [10.509, 6.869, 5.173], [9.875, 8.104, 2.325], [6.491, 8.444, 0.272], [10.321, 1.669, 5.506], [10.319, 0.07, 10.402], [0.13, 4.463, 0.46], [6.858, 4.234, 2.652], [4.113, 5.526, 3.114], [7.438, 6.891, 8.901], [3.166, 4.36, 11.04], [3.894, 4.157, 5.563], [3.386, 9.859, 4.305]], "Zn": [[3.606, 7.517, 0.757], [0.204, 10.657, 6.792], [3.608, 10.064, 10.731], [2.151, 1.304, 9.042]], "Zr": [[6.732, 2.441, 5.172], [1.014, 4.055, 3.621], [8.834, 5.672, 0.115], [7.217, 6.131, 5.68], [5.479, 0.572, 8.587], [10.425, 2.65, 9.05], [0.77, 4.229, 6.863], [8.373, 0.625, 7.563]]}}, "structure_relaxed_by_dft": {"cubic_cell_side_angstrom": 11.165, "positions_angstrom": {"O": [[6.435, 8.142, 1.865], [4.832, 1.017, 1.795], [2.658, 4.933, 2.882], [9.092, 6.578, 5.954], [0.447, 1.0, 10.131], [7.65, 9.585, 0.121], [3.205, 0.73, 10.775], [10.937, 3.097, 5.181], [10.402, 9.665, 10.05], [7.815, 4.635, 1.435], [9.632, 0.174, 0.708], [1.604, 3.969, 0.087], [2.256, 8.926, 3.576], [2.541, 9.1, 0.906], [0.252, 8.319, 1.826], [10.104, 3.595, 10.864], [4.862, 2.993, 5.068], [0.052, 7.834, 8.541], [3.638, 9.681, 5.884], [0.13, 0.486, 4.784], [3.399, 4.403, 9.464], [4.363, 5.505, 4.748], [9.082, 9.506, 2.427], [4.071, 3.11, 0.436], [7.326, 4.565, 4.195], [4.266, 7.137, 2.759], [5.713, 1.211, 10.479], [7.965, 5.299, 9.164], [2.33, 3.811, 5.398], [4.81, 9.517, 3.557], [4.221, 4.508, 7.099], [10.019, 7.534, 3.813], [8.715, 7.863, 8.95], [3.615, 5.739, 0.515], [6.518, 1.473, 6.993], [1.191, 2.842, 8.283], [11.017, 4.469, 2.048], [1.54, 5.93, 7.459], [6.948, 7.111, 10.509], [7.315, 0.2, 1.966], [2.443, 8.346, 7.712], [10.81, 5.916, 11.051], [7.099, 10.617, 8.448], [9.297, 0.797, 9.396], [0.35, 7.891, 6.015], [6.796, 2.599, 2.801], [10.25, 4.245, 7.848], [4.989, 8.754, 10.972], [4.134, 10.216, 8.522], [5.92, 3.718, 8.939], [6.623, 6.891, 7.558], [1.304, 2.17, 3.082], [9.725, 9.881, 7.478], [6.112, 0.747, 4.256], [8.315, 2.677, 8.461], [10.48, 1.295, 7.098], [6.411, 7.466, 4.404], [8.718, 1.475, 5.387], [2.772, 0.213, 4.146], [7.191, 4.264, 6.686], [9.022, 7.174, 1.346], [0.968, 10.804, 2.342], [0.208, 5.529, 4.968], [5.373, 4.796, 2.422], [3.976, 2.072, 8.293], [1.891, 10.945, 7.547]], "Si": [[5.541, 8.1, 3.214], [9.979, 8.832, 8.723], [1.502, 9.278, 2.146], [8.42, 10.447, 1.295], [1.312, 0.663, 3.558], [4.363, 3.652, 8.447], [6.187, 1.056, 2.689], [4.45, 1.555, 0.294], [7.376, 3.965, 8.269], [1.13, 7.456, 7.416], [3.039, 9.801, 7.387], [10.506, 6.873, 5.18], [9.889, 8.108, 2.327], [6.505, 8.451, 0.272], [10.331, 1.665, 5.5], [10.328, 0.073, 10.421], [0.133, 4.473, 0.458], [6.861, 4.231, 2.656], [4.116, 5.537, 3.114], [7.446, 6.891, 8.912], [3.176, 4.361, 11.06], [3.895, 4.165, 5.567], [3.395, 9.88, 4.296]], "Zn": [[3.617, 7.524, 0.749], [0.199, 10.652, 6.814], [3.617, 10.062, 10.724], [2.156, 1.306, 9.05]], "Zr": [[6.737, 2.443, 5.18], [1.006, 4.07, 3.621], [8.843, 5.677, 0.115], [7.207, 6.134, 5.688], [5.484, 0.591, 8.603], [10.431, 2.652, 9.065], [0.763, 4.225, 6.871], [8.379, 0.622, 7.571]]}}, "run_times": ["melt and quench on the learned potential PET-MAD-S 1.6 (with VASP's single points, to correct its pressure), 6 runs (99 to 101 atoms): 6,332 to 6,980 s each on 4 vCPUs (AMD EPYC).", "r²SCAN+rVV10 relaxation in VASP, 6 runs (99 to 101 atoms): 484 to 3,423 s each on 16 vCPUs (AMD EPYC).", "r²SCAN response to a field in VASP, 4 runs (99 to 101 atoms): 1,276 to 2,604 s each on 16 vCPUs (AMD EPYC, Intel Xeon).", "r²SCAN+rVV10 force constants in VASP, 4 runs (99 to 101 atoms): 901 to 1,151 s each on 16 vCPUs (AMD EPYC, Intel Xeon).", "r²SCAN+rVV10 elastic constants in VASP, 6 runs (99 to 101 atoms): 1,491 to 2,845 s each on 16 vCPUs (AMD EPYC, Intel Xeon).", "HSE06 levels in VASP, 4 runs (99 to 101 atoms): 169 to 334 s each on 16 vCPUs (AMD EPYC, Intel Xeon).", "r²SCAN optical spectrum in VASP, 4 runs (99 to 101 atoms): 429 to 939 s each on 16 vCPUs (AMD EPYC, Intel Xeon).", "r²SCAN response to a field in VASP (again, by damped steps, as the Born charges had missed their sum rule), 2 runs (99 to 101 atoms): 1,734 to 1,912 s each on 16 vCPUs (Intel Xeon)."]}